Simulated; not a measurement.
{"formula": "Yb2Co(SO4)2(TeO3)2", "space_group": "P-1", "property": "Bader charges", "method": {"name": "r²SCAN+U (U = 2.3 eV on Co), with Bader's analysis of the density", "program": "our DFT code", "known_error": "In our tests on over 100 crystals, our DFT code's and VASP's mean charges of an element differed by 0.01 e in the median, and by about 0.3 e at most, in perchlorates, where our DFT code's match a calculation with all the electrons."}, "notes": ["Sites are numbered by element in the order of the structure's list, and are given only where an element's atoms differ by 0.05 e or more.", "A Bader charge is not an oxidation state: in a salt it's usually smaller, and in an alloy it also counts how the atoms share the space.", "Our own script averages the atoms' charges, and gives any maximum of the density on a bond between two like atoms of a non-metal or metalloid to those atoms.", "The values leave out spin–orbit coupling.", "The remaining notes are on the crystal's structure and ground state.", "r²SCAN binds trivalent Yb too weakly, by about 0.6 eV for each Yb atom beyond its usual error, and divalent YbCl₂ by 0.4, in our tests against measurement. It also puts Yb's filled 4f levels too high, which narrows the gap of a compound of divalent Yb or closes it.", "Beside the open 4f shell of trivalent Ce, Eu or Yb, the gap in r²SCAN+U usually opens at the 4f levels, and was 4 to 8 times too narrow in our tests on five oxides.", "r²SCAN+U can choose the wrong magnetic order, or give one to a crystal that really has none."], "caution": "The crystal's structure or ground state is in some doubt; see the notes after the results.", "values": {"mean_charges_e": {"Yb": 2.27, "Co": 1.45, "Te": 2.41, "S": 4.11, "O": -1.36}, "charges_of_unlike_sites_e": {"O1": -1.27, "O2": -1.42, "O3": -1.44, "O4": -1.43, "O5": -1.43, "O6": -1.28, "O7": -1.26}, "mean_basin_volumes_Å3": {"Yb": 12.2, "Co": 8.9, "Te": 20.5, "S": 3.5, "O": 15.4}}, "structure": {"cell": {"a": 5.424, "b": 8.085, "c": 8.021, "alpha": 112.78, "beta": 107.15, "gamma": 96.86}, "sites": [["Yb", "2i", 0.339, 0.2668, 0.4722], ["Co", "1a", 0, 0, 0], ["Te", "2i", 0.3661, 0.7319, 0.8468], ["S", "2i", 0.0839, 0.783, 0.2734], ["O", "2i", 0.0519, 0.8008, 0.7607], ["O", "2i", 0.0385, 0.2182, 0.918], ["O", "2i", 0.1258, 0.3135, 0.6877], ["O", "2i", 0.2073, 0.9747, 0.4296], ["O", "2i", 0.2954, 0.6827, 0.2697], ["O", "2i", 0.3635, 0.5709, 0.6023], ["O", "2i", 0.4014, 0.0826, 0.1656]], "relaxed_in": "r²SCAN+U (U = 2.3 eV on Co)", "starting_structure": "a calculated one from the Alexandria database"}, "ground_state": {"method": "r²SCAN+U", "program": "our DFT code", "energy_above_hull_meV_per_atom": 0, "magnetic_order": "ferrimagnetic", "kind_of_order_is_decided_in_this_method": false}, "notes_on_the_results": {"notes": ["The remaining notes are on the crystal's structure and ground state.", "The magnetic order is undecided, since the lowest states are too close to rank with confidence."]}, "run_times": {"this_property": ["Our DFT code, r²SCAN+U single point with Bader charges (21 atoms, 160 k-points, spin-polarised): 2.6 min on 16 vCPUs (AMD EPYC)."]}}